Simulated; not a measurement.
{"formula": "LiAg2PS4", "space_group": "I-42m", "property": "point defect", "of": {"defect": "F on S's site"}, "method": {"name": "r²SCAN supercell at one k-point, searched from several starting structures in PBEsol, corrected for its size, and set against HSE06's band edges", "program": "VASP 6.6.1, with our DFT code for the band edges and the permittivity, and pydefect 0.10.1 for the correction"}, "notes": ["Charges from +1 to −1 were calculated, in a supercell of 48 atoms whose images lie 10.4 Å apart. There, at one mean-value k-point, away from Γ, VASP relaxed nine defect structures with PBEsol, and then, with r²SCAN, the best at each charge that the defect held. A relaxation stops, often at its first step in the second functional, once it is predicted to gain under 4 meV more in the first or 8 meV in the second, and that gain is counted. One that runs out of steps may have up to 50 meV left. The size correction (after Kumagai and Oba) uses a static permittivity of 8.2 to 8.6 by axis.", "F₂ is taken as no richer than at 1000 K and 1 bar, and all else is at 0 K.", "The remaining notes are on the crystal's structure and ground state.", "r²SCAN puts Cu's and Ag's filled d levels too high, so such a compound's gap is typically 0.6 to 1.1 eV too narrow, and can close."], "caution": "Some of these results are doubtful; see the notes after them.", "structure": {"cell": {"a": 5.605, "c": 10.832}, "sites": [["Li", "2a", 0, 0, 0], ["Ag", "4d", 0, 0.5, 0.25], ["P", "2b", 0, 0, 0.5], ["S", "8i", 0.2147, 0.2147, 0.393]], "relaxed_in": "r²SCAN", "starting_structure": "a calculated one from the Open Quantum Materials Database"}, "values": {"host_band_gap_eV": 2.76, "stable_charges": [1, -1], "transition_levels": [{"charges": "+1/-1", "above_valence_band_eV": 1.26, "below_conduction_band_eV": 1.5}], "formation_energy_with_fermi_level_at_valence_band_top_eV": {"+1": 0.68, "0": 2.23, "-1": 3.2}, "formation_energy_with_fermi_level_in_mid_gap_eV": 1.82, "growth_for_these_energies": {"favours_the_defect": "most", "chemical_potentials_from_elements_at_0_K_eV": {"F": -3.76, "S": 0.0}, "in_equilibrium_with": ["the phases into which the crystal would decompose, in its place", "solid Ag₃PS₄ from the Materials Project", "solid Li₂AgPS₄ (structure by analogy)", "solid LiF from the Materials Project", "solid Li₄P₂S₆"]}, "capture_of_a_carrier": {"charge_before": 0, "captures": "hole", "zero_phonon_line_eV": 1.55, "relaxation_energy_eV": 1.31, "mean_phonon_energy_meV": null, "huang_rhys_factor": null, "classical_barrier_to_nonradiative_capture_eV": null, "emission_peak_if_radiative_eV": null, "emission_width_at_300_K_eV": null}}, "ground_state": {"method": "r²SCAN", "program": "our DFT code", "energy_above_hull_meV_per_atom": 22, "magnetic_order": "none"}, "notes_on_the_results": {"notes": ["Aligned by the mean electrostatic potential, HSE06's valence-band top lies 0.50 eV below r²SCAN's, and its conduction-band bottom 0.26 eV above r²SCAN's, whose gap is 2.01 eV with the supercell's settings. Unless it is said below, a deep level stays put while those edges move, so its depth changes by that edge's shift.", "The level (+1/−1) takes more than one electron at once (negative U), and there the charge 0 lies 0.29 eV higher.", "At a charge of +1, it has 1 P at 1.61 Å, where S had 1 P at 2.06 Å, 2 Ag at 2.53 Å and 1 Li at 2.54 Å (of which 1 Li is now 2.94 Å away and 2 Ag are now 3.60 Å away), and lies 0.6 Å off the site, and 2 Ag atoms have moved 0.7 Å away from the defect's site. At a charge of −1, it has 1 Li at 1.73 Å and 2 Ag at 2.34 Å, where S had 1 P at 2.06 Å, 2 Ag at 2.53 Å and 1 Li at 2.54 Å (of which 1 P is now 3.24 Å away), and lies 1.3 Å off the site.", "These energies put the crystal 22 meV per atom above its competing phases of other formulas, which is within the functional's error, so it is taken as level with them, which narrows the chemical potentials' range or fixes them.", "At a charge of 0 the defect can capture a hole from the valence-band top, which frees 1.55 eV. The atoms then rearrange, by 11.3 amu^½ Å in mass-weighted distance, and give 1.31 eV to phonons, so the emission peaks at 0.24 eV. Of that relaxation, 0.03 eV is the correction for the cell's size, mostly for the ions' polarisation beyond it. The motion and its forces are only those within the cell. An atom moves by 1.5 Å or more, so that distance is too long if a like site lies nearer. By the forces that set off that motion, the phonons' mean energy is 12 meV, and so the Huang–Rhys factor is 107. That makes the band 0.30 eV wide at half its height in the cold, and 0.62 eV at 300 K. The two states' parabolas cross 0.01 eV up, which is the classical barrier to capture without light. Any error in HSE06's gap passes into these energies. This capture is at the level (+1/0), 1.55 eV above the valence-band top and 1.21 eV below the conduction-band bottom. That isn't among the levels above, since the state at a charge of 0 misses being stable by 0.29 eV where it comes nearest. In that state, with one unpaired electron and 72% of the atoms' spin on one P and three S, it has 1 Li at 1.74 Å and 2 Ag at 2.39 Å, where S had 1 P at 2.06 Å, 2 Ag at 2.53 Å and 1 Li at 2.54 Å (of which 1 P is now 3.14 Å away), and lies 0.9 Å off the site. One pair of parabolas doesn't describe so long a move, so the phonons' energy, the Huang–Rhys factor and the barrier can't be trusted. By these energies so much of what the capture frees goes to phonons that it would hardly give light, so its peak and width are only for information. In our tests in GaN, this method's emission peaks were 0.15 to 0.9 eV too low.", "Only the nearest neighbours are listed, so longer bonds may be left out. HSE06 often makes so wide a gap too narrow, by a few tenths of an eV or, in the widest, by over 2 eV, so levels may lie further from one edge or both than is given, and one just inside the true gap may be missed. The edges' error also passes into the formation energies of charged states, and of those with a shallow or localised carrier."], "on_the_method": {"known_error": "Twenty donors' levels were 0.15 eV from measured ones on average, but the seven deeper than 0.1 eV were 0.4 off and the worst 1.4; formation energies were 0.5 eV off for Schottky and Frenkel pairs, nearly all in halides, and a like calculation of neutral oxygen vacancies was 0.8 eV off."}}, "run_times": {"this_property": ["Our DFT code, r²SCAN single point (8 atoms, 75 k-points): 4 s on 4 vCPUs (AMD EPYC).", "Our DFT code, HSE06 single point with band energies (8 atoms, 75 k-points, bands at 3 k-points): 31 s on 16 vCPUs (AMD EPYC).", "Our DFT code, r²SCAN single point with band energies (8 atoms, 5×5×5 k-mesh, bands at 4 k-points): 5 s on 4 vCPUs (AMD EPYC).", "Our DFT code, r²SCAN DFPT Γ-point phonons, permittivity and Born charges with their ground state (8 atoms, 5×5×5 k-mesh, further k-points of its own for the field's response): 17 s on 16 vCPUs (AMD EPYC).", "pydefect, finite-size charge corrections, 13 runs: 2 to 3 s each on 4 vCPUs (AMD EPYC), summing to 30 s.", "Its runs, timed or not, include those on the perfect crystal, and any on an element, but not those behind its hull of competing phases."]}}